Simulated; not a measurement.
{"formula": "Li2B10H10", "space_group": "P6_422", "property": "lattice thermal conductivity", "of": {"temperature_K": 300}, "method": {"name": "the phonons' Boltzmann equation with three-phonon, four-phonon and isotope scattering, and wave-like tunnelling between branches, on forces from r²SCAN", "program": "The DFT code, and phono3py 4.13, with our own scripts for the force constants, the four-phonon rates and the isotopes' scattering", "known_error": "In our test of r²SCAN near 300 K on 44 crystals that are bonded in three dimensions, it lay typically 13% above single crystals' measured values and 50% above polycrystals', and one in ten was off by a factor of 2. None of those was a metal or a magnet, or held hydrogen. Our first tests had four-phonon rates from the quartic constants alone. With this record's method, on r²SCAN's or r²SCAN+rVV10's forces from the DFT code, 68 crystals' conductivities near 300 K lay a median of 12% above their measured values, and missed them by a factor of 1.3 on average. Most of those have no molecular ion."}, "notes": ["The conductivity is a mean over directions, for the perfect lattice as it is at 0 K, whether or not that survives to this temperature.", "The force constants were fitted to the forces in 24 randomly displaced supercells, with Born charges found by perturbation theory with r²SCAN.", "The strongest bonds set the cubic forces' share, which says little of a loosely held atom.", "The carriers' medians are weighted by the heat that each mode carries, and that of the free path needn't be the product of the other two. These medians follow whichever modes still carry the heat, so more scattering can raise them.", "Branches are counted from the lowest at each wavevector.", "The phonons' mesh has 75 wavevectors, and a listed mode's share of the heat is that of all its equivalent wavevectors together. The modes nearest Γ also stand for the longer waves that the mesh misses, so their shares, and those of the lowest frequencies, depend on the mesh. The four-phonon rates are sampled at random, so the lifetime and share of a mode that is scattered mostly that way can be far off.", "Tunnelling between branches is in the conductivity, and is left out of the shares of the heat and of the medians.", "Hydrogen's zero-point motion is large, and its effect on the force constants is left out. In our test, r²SCAN gave LiH 1.5 times its measured conductivity, and NaH 3 times a pressed pellet's.", "An element's sites are numbered in the order in which the structure lists them.", "Wavevectors q are in the reciprocal axes of the conventional cell.", "The remaining notes are on the crystal's structure and ground state.", "The gap in r²SCAN is typically 20 to 30% too narrow, by our tests."], "caution": "Some of these results are doubtful; see the notes after them.", "values": {"conductivity_W_per_m_K": null, "conductivity_by_axis_W_per_m_K": null, "isotopically_pure_conductivity_W_per_m_K": null, "conductivity_in_100_nm_grains_W_per_m_K": 1.2, "conductivity_by_axis_within_one_100_nm_grain_W_per_m_K": null, "frequency_below_which_heat_is_carried_in_100_nm_grains_cm-1": {"50%": 57, "90%": 91}, "percent_of_heat_by_the_lowest_three_branches_in_100_nm_grains": 53, "lattice_thermal_diffusivity_mm2_per_s": null, "isochoric_heat_capacity_MJ_per_m3_K": 1.72, "heat_carriers": null, "frequency_below_which_heat_is_carried_cm-1": {"50%": 52, "90%": 91}, "percent_of_heat_by_frequency_cm-1": {"0 to 40": 11, "40 to 60": 49, "60 to 80": 23, "80 to 100": 11, "100 to 120": 2, "over 120": 4}, "percent_of_heat_by_branch": {"1": 12, "2": 24, "3": 17, "4": 23, "5": 12, "6": 5, "7 to 198": 7}, "modes_that_carry_the_most_heat": [{"branch": 2, "at": "q = (1/5, 0, 1/3)", "equivalent_wavevectors": 12, "frequency_cm-1": 40, "speed_km_per_s": 2.7, "lifetime_ps": null, "percent_of_heat": null}, {"branch": 4, "at": "q = (0, 0, 1/3)", "equivalent_wavevectors": 2, "frequency_cm-1": 48, "speed_km_per_s": 6.1, "lifetime_ps": null, "percent_of_heat": null}, {"branch": 3, "at": "q = (1/5, 0, 0)", "equivalent_wavevectors": 6, "frequency_cm-1": 50, "speed_km_per_s": 3.1, "lifetime_ps": null, "percent_of_heat": null}, {"branch": 4, "at": "q = (1/5, 0, 1/3)", "equivalent_wavevectors": 12, "frequency_cm-1": 65, "speed_km_per_s": 2.9, "lifetime_ps": null, "percent_of_heat": null}, {"branch": 5, "at": "q = (1/5, 0, 1/3)", "equivalent_wavevectors": 12, "frequency_cm-1": 67, "speed_km_per_s": 3.5, "lifetime_ps": null, "percent_of_heat": null}, {"branch": 3, "at": "q = (1/5, 0, 1/3)", "equivalent_wavevectors": 12, "frequency_cm-1": 51, "speed_km_per_s": 2.5, "lifetime_ps": null, "percent_of_heat": null}, {"branch": 2, "at": "q = (1/5, 0, 0)", "equivalent_wavevectors": 6, "frequency_cm-1": 29, "speed_km_per_s": 2.2, "lifetime_ps": null, "percent_of_heat": null}, {"branch": 3, "at": "q = (1/5, 1/5, 0)", "equivalent_wavevectors": 6, "frequency_cm-1": 60, "speed_km_per_s": 2.8, "lifetime_ps": null, "percent_of_heat": null}], "heat_capacity_weighted_anharmonic_linewidth_percent_of_frequency": 2.9, "cubic_forces_at_classical_thermal_displacements_percent_of_harmonic": 16, "four_phonon_percent_of_heat_carrying_phonons_scattering": null, "tunnelling_percent_of_conductivity": null}, "structure": {"cell": {"a": 7.033, "c": 14.694}, "sites": [["Li", "6f", 0.5, 0, 0.2446], ["B", "6i", 0.3486, 0.6972, 0], ["B", "12k", 0.1215, 0.4902, 0.2517], ["B", "12k", 0.1245, 0.3925, 0.3668], ["H", "6i", 0.2504, 0.5008, 0], ["H", "12k", 0.0886, 0.2711, 0.6033], ["H", "12k", 0.1931, 0.4626, 0.1823]], "relaxed_in": "r²SCAN", "starting_structure": "a measured one, of the deuterated compound, from the Crystallography Open Database"}, "ground_state": {"method": "r²SCAN", "program": "dft", "energy_above_hull_meV_per_atom": 63, "magnetic_order": "none"}, "notes_on_the_results": {"notes": ["The isotopes' scattering is by Tamura's formula, with each atom's density of modes from our own sum over 5,050 wavevectors, in place of phono3py's widths.", "The four-phonon rates are our own sum of the golden rule. Beside the quartic constants, their amplitude has the cubic ones in second order, which cancel much of the quartic term where stiff bonds swing.", "Resonances, which the three-phonon rates already count, are subtracted from the four-phonon ones, and a rate that then falls below zero is set to zero.", "The tunnelling is calculated without the isotopes' widths, since Tamura's formula overstates those in this crystal's very narrow bands.", "The values along a, b and c aren't settled, since in the relaxation-time approximation they change by up to 35% between a coarser mesh of phonons and this one.", "The bulk crystal's mean conductivity isn't settled, since in the relaxation-time approximation it changes by 23% between a coarser mesh of phonons and this one. That goes for the figures that rest on it too, and the value in grains and the shares of the heat are only rough.", "In a piezoelectric crystal single modes' lifetimes are sensitive to the dynamical quadrupoles, which are left out. So the listed modes have no lifetimes or shares of the heat, and only the speed is given for the carriers.", "The conductivity would be 21% higher without four-phonon scattering, and 1% higher in the relaxation-time approximation.", "Our own correction for the longest sound waves, which phono3py's mesh samples poorly, gives 16% of the conductivity.", "The grains' walls are taken to scatter every phonon. The conductivity in grains includes 0.25 W/(m K) of tunnelling, which was calculated again with the walls' scattering added to the modes' widths. The values by axis within one grain include tunnelling.", "Tunnelling isn't calculated again for the mean values without four-phonon scattering and with one isotope of each element, but is held at 0.25 W/(m K).", "By the fitted force constants, the lowest optical mode at Γ is 38 cm⁻¹, moving the atoms mostly perpendicular to c, with 89% of its kinetic energy on B (36% on B2 and 35% on B3); and the lowest mode of the waves that double the cell, at A, is 21 cm⁻¹, moving the atoms mostly perpendicular to c, with 83% of its kinetic energy on B (33% on B2 and 33% on B3). Under 40 cm⁻¹ the fit can be off by tens of cm⁻¹, and can hide a weak instability. A mode can be low because its atoms are heavy, so these shares needn't show which atom is held most loosely.", "In its harmonic spectrum, by frozen waves, a mode at Γ or on the zone's boundary is too soft, beside the calculation's noise, to be sure of its frequency or that it's real."]}, "run_times": {"this_property": ["Drawing of randomly displaced supercells: 6 s on 4 vCPUs (AMD EPYC).", "r²SCAN single point, 28 runs: from 9 s (198 atoms, 3 k-points) to 63 s (330 atoms, 2×2×2 k-mesh) on 16 vCPUs (AMD EPYC), summing to 9.6 min.", "r²SCAN DFPT permittivity and Born charges with their ground state (66 atoms, 32 k-points, further k-points of its own for the field's response): 20 s on 16 vCPUs (AMD EPYC).", "phono3py and our own script, phonon Boltzmann transport with three-phonon scattering and randomly sampled four-phonon processes, after a fit of force constants to given forces (66 atoms, 75 three-phonon q-points): 58 min on 16 vCPUs (AMD EPYC).", "Together these used 18 vCPU-hours."]}}